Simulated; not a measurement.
{"formula": "Sr6AgSi2", "space_group": "Immm", "property": "electric field gradients and quadrupole couplings", "method": {"name": "r²SCAN", "program": "dft", "known_error": "These runs use the DFT code's usual PAW data, as the ground state did."}, "notes": ["The gradients are for atoms at rest. Vzz is the tensor's principal value of largest size. A coupling is the size of eQVzz/h, for the isotope's tabulated quadrupole moment Q (Stone, IAEA, INDC(NDS)-0833, 2021). A site's number counts its element's sites in the structure's order.", "The gradients are those of the magnetic state, whose order, uneven filling of the orbitals or slight distortion can give a site a gradient or an asymmetry that the structure's symmetry forbids. Where it makes a site's atoms differ, the largest is given. An NQR line leaves out the hyperfine field of that order, which would split it.", "The remaining notes are on the crystal's structure and ground state.", "r²SCAN can give a metal moments that are too large, or that the real one lacks, and can choose the wrong order."], "caution": "Some of these results are doubtful; see the notes after them.", "structure": {"cell": {"a": 10.568, "b": 10.798, "c": 11.406}, "sites": [["Sr", "8l", 0, 0.3116, 0.3224], ["Sr", "8m", 0.1978, 0, 0.2328], ["Sr", "8n", 0.1801, 0.2833, 0], ["Ag", "2a", 0, 0, 0], ["Ag", "2c", 0.5, 0.5, 0], ["Si", "4e", 0.3745, 0, 0], ["Si", "4j", 0.5, 0, 0.3928]], "relaxed_in": "r²SCAN", "starting_structure": "a calculated one from the Alexandria database"}, "values": {"sites": {"Sr1": {"Vzz_1e21_V_per_m2": -3.92, "asymmetry": 0.82, "Vzz_axis": "at 27° to its shortest bond (to Si)", "isotope": "87Sr", "quadrupole_coupling_size_MHz": 28.9, "highest_NQR_line_MHz": 4.55}, "Sr2": {"Vzz_1e21_V_per_m2": 4.34, "asymmetry": 0.82, "Vzz_axis": "along b", "isotope": "87Sr", "quadrupole_coupling_size_MHz": 32.0, "highest_NQR_line_MHz": 5.03}, "Sr3": {"Vzz_1e21_V_per_m2": -6.24, "asymmetry": 0.34, "Vzz_axis": "at 22° to its shortest bond (to Si)", "isotope": "87Sr", "quadrupole_coupling_size_MHz": 46.0, "highest_NQR_line_MHz": 7.6}, "Ag1": {"Vzz_1e21_V_per_m2": -10.2, "asymmetry": 0.87}, "Ag2": {"Vzz_1e21_V_per_m2": 3.12, "asymmetry": 0.83}, "Si1": {"Vzz_1e21_V_per_m2": 5.71, "asymmetry": 0.52}, "Si2": {"Vzz_1e21_V_per_m2": -2.16, "asymmetry": 0.67}}}, "ground_state": {"method": "r²SCAN", "program": "dft", "energy_above_hull_meV_per_atom": 89, "magnetic_order": "ferromagnetic"}, "notes_on_the_results": {"notes": ["At Ag1, Ag2, Si1 and Si2, a coarser mesh of k-points may change the gradient by up to a quarter, or by 0.04 × 10²¹ V/m² where it is small.", "Where the asymmetry is near 1, Vzz's sign and axis say little."]}, "run_times": {"this_property": ["r²SCAN single point with electric field gradients (18 atoms, 288 k-points, spin-polarised): 2.7 min on 16 vCPUs (Intel Xeon).", "r²SCAN single point with electric field gradients on a coarser k-mesh as a check (18 atoms, 192 k-points, spin-polarised): 68 s on 16 vCPUs (Intel Xeon).", "Together these used 61 vCPU-minutes."]}}